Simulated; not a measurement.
{"material": "amorphous Sb₂₇As₁₇Si₁₂Se₄₄", "nominal_atomic_percent": {"As": 17.0, "Sb": 27.0, "Se": 44.0, "Si": 12.0}, "how_its_cells_were_made": "A learned potential (a NEP) cooled 6 melts of about 100 atoms (starting temperature 1200 K) at 0.7 K/ps, under 0.3 GPa, and another, PET-MAD, annealed them. VASP, in r²SCAN+rVV10 without spin, then relaxed each glass's atoms and volume at 0 K. The melts were cooled under a load, which was chosen to bring six trial glasses near their measured densities. So fast a quench leaves more disorder than a real glass has, and the composition may really crystallise or unmix.", "cell": "Number 5 of 6. One cell's values scatter about the glass's.", "atoms_in_the_cell": {"As": 17, "Sb": 27, "Se": 44, "Si": 12}, "structure": {"method": "A learned potential's quench, last relaxed in r²SCAN+rVV10 by our DFT code.", "cubic_cell_side_angstrom": 14.385, "positions_angstrom": {"As": [[4.71, 3.21, 4.32], [7.91, 5.08, 13.97], [9.46, 8.38, 8.83], [9.55, 6.82, 13.35], [3.92, 9.83, 1.39], [8.89, 6.05, 5.57], [8.21, 3.64, 4.99], [4.58, 4.44, 6.43], [6.11, 7.2, 7.89], [0.61, 7.86, 6.83], [9.94, 9.59, 10.93], [7.97, 5.62, 7.83], [6.76, 3.59, 7.07], [0.34, 10.25, 13.46], [6.67, 4.1, 3.19], [10.97, 8.94, 6.96], [3.65, 4.05, 13.27]], "Sb": [[11.12, 7.59, 3.62], [8.2, 0.71, 12.88], [12.87, 8.72, 1.48], [4.74, 2.53, 11.32], [1.42, 8.73, 9.26], [4.44, 9.17, 11.46], [12.6, 6.86, 7.38], [2.28, 7.98, 12.95], [4.71, 6.93, 5.62], [8.58, 8.73, 0.52], [8.59, 11.89, 10.5], [1.79, 5.37, 11.83], [7.02, 7.11, 4.01], [9.49, 0.25, 7.82], [8.01, 9.58, 5.24], [12.7, 12.08, 12.92], [1.83, 11.89, 11.77], [7.14, 8.53, 12.31], [12.52, 11.06, 7.38], [6.14, 1.2, 1.91], [2.48, 9.8, 3.69], [5.1, 6.55, 10.33], [5.49, 13.78, 7.47], [12.36, 10.44, 10.41], [13.04, 14.25, 3.74], [3.25, 7.28, 1.19], [7.22, 9.61, 8.01]], "Se": [[0.79, 11.3, 8.89], [3.7, 9.52, 7.5], [10.64, 0.73, 4.33], [3.19, 12.64, 13.8], [0.03, 0.37, 7.2], [13.46, 8.14, 10.53], [2.18, 0.85, 4.16], [14.24, 2.92, 13.45], [6.04, 6.59, 13.68], [4.28, 12.66, 9.51], [1.15, 11.78, 2.64], [2.79, 12.59, 6.02], [10.96, 3.57, 13.89], [11.78, 3.06, 7.21], [12.05, 11.81, 4.1], [5.61, 0.65, 12.9], [14.34, 3.31, 9.55], [9.0, 12.46, 6.42], [7.94, 4.1, 11.7], [2.79, 5.73, 9.44], [2.49, 1.22, 11.32], [11.26, 5.41, 10.41], [13.22, 6.5, 0.16], [6.84, 0.36, 4.34], [1.18, 7.67, 2.78], [8.55, 12.49, 13.01], [2.91, 4.35, 3.13], [2.18, 1.12, 0.89], [5.55, 12.95, 1.55], [14.3, 13.69, 11.71], [7.26, 0.39, 9.16], [10.9, 1.95, 10.7], [10.69, 13.19, 9.66], [13.78, 3.02, 2.88], [8.57, 1.22, 1.0], [8.87, 12.07, 2.69], [1.02, 3.93, 6.14], [3.79, 1.45, 7.61], [10.32, 5.4, 2.44], [10.86, 9.95, 0.24], [12.85, 0.03, 1.09], [5.85, 11.0, 4.68], [14.22, 9.81, 5.74], [12.82, 6.14, 4.85]], "Si": [[6.76, 12.65, 3.4], [11.1, 5.72, 0.35], [14.03, 2.62, 7.4], [10.22, 3.86, 11.74], [14.37, 1.73, 1.01], [2.06, 2.29, 13.3], [2.2, 0.38, 6.39], [1.36, 2.98, 4.06], [12.07, 3.49, 9.46], [2.02, 11.1, 0.62], [10.07, 12.91, 4.42], [2.95, 11.52, 8.05]]}}, "density": {"method": "The volume that VASP's r²SCAN+rVV10 gave after the learned potential's quench.", "known_error": "It was about 4% under the measured density in 32 chalcogenide glasses and films.", "g_per_cm3": 4.67}, "thermal_conductivity": {"method": "Calculated by the harmonic theory of Allen and Feldman, in r²SCAN+rVV10 without spin, by our plane-wave PAW DFT code. That relaxed the cell's atoms again at its volume, to 0.003 eV/Å, and found its force constants by perturbation theory, at 300 eV and Γ. They were interpolated to 4×4×4 wavevectors, with the long-ranged forces of the Born charges. A mode's diffusivity sums its couplings to the others by the heat flux, and we gave that sum's delta function a Gaussian's standard deviation of 0.41 meV, which is four spacings of the lower half of the modes. The modes have Bose–Einstein statistics, and the structure is frozen at every temperature. Anharmonicity, the long free paths of sound waves, any electrons' heat and a film's interfaces are left out.", "known_error": "It usually reads low, and it failed its check on changes. For about 35 chalcogenide glasses and films at room temperature, it gave a median of about 0.75 of the measured value, and 0.6 to 1.15 for eight in ten. Most bulk selenides read about 0.7, as did Ge₂Sb₂Te₅, the best-measured film, while one laboratory's films and two Te-rich glasses mostly read high. It followed the changes among bulk Ge–Ga–Se glasses, but among like tellurides it did worse than assuming none. Other temperatures are unchecked, and many such glasses soften or crystallise below 600 K.", "at_300_k_w_per_m_k": 0.14, "along_x_y_and_z_at_300_k_w_per_m_k": [0.144, 0.137, 0.137], "by_temperature_w_per_m_k": {"100 K": 0.126, "150 K": 0.134, "200 K": 0.137, "250 K": 0.138, "300 K": 0.14, "400 K": 0.141, "500 K": 0.141, "600 K": 0.141}}, "dielectric_response": {"method": "Perturbation theory in r²SCAN+rVV10 by our DFT code, on one shifted k-point, with the ions' part from the harmonic modes at Γ. One soft mode can dominate that part in a cell.", "known_error": "These weren't checked against measurements, and defect levels in a quenched cell's gap can inflate them. In 99 chalcogenide cells the electronic constant was a median 6% above that of a method in VASP, and the static one 9%. In this cell, the program warned that the k-points may be too few for this response.", "electronic_dielectric_constant": 9.78, "static_dielectric_constant": 15.2, "mean_born_charges_e": {"As": -0.23, "Sb": 1.67, "Se": -1.62, "Si": 2.5}}, "run_times": ["r²SCAN+rVV10 relaxation, perturbation theory with a field and Allen–Feldman sums in our DFT code (100 atoms): 1,090 s on 16 vCPUs (AMD EPYC)."]}